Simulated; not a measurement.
{"material": "amorphous Zn₀.₈Ba₀.₂O₁ on 4H-SiC", "family": "amorphous insulators on GaN and silicon carbide", "design": {"channel": "4H-SiC", "host": "Zn", "guest": "Ba", "share": 0.2, "nitrogen": 0}, "what": "one periodic stack of amorphous Zn₀.₈Ba₀.₂O₁ and 4H-SiC(0001), with two interfaces", "formula": "Ba12Zn48C120H24O72Si120", "method": "Quenched from the melt with the learned potential PET-MAD, and partly relaxed in r²SCAN with the channel's inner planes held. The barriers use this stack's line-up, HSE06 edges for the channel, and dielectric-dependent PBE0 edges for the vibrating glass. The channel is two mirrored halves, whose backs are capped with hydrogen and face each other across a gap.", "check_against_measurements": {"summary": "Barriers for holes were compared with 18 photoemission values from three groups, mostly of simple oxides on GaN. A change of insulator within one group's values was 0.63 eV off, against 1.03 eV for predicting no change, but among the metal oxides alone it was hardly better than predicting no change. Barriers for electrons failed the same check (1.6 eV off, no better than no change), and oxynitrides, the interface's own dipole and the other properties are unchecked.", "properties": {"barrier for holes": {"bar": "missed, with an error in a change of 0.63 eV, where 0.5 was allowed and predicting no change gives 1.03", "least_change_taken_as_resolved": "0.65 eV"}}, "failed": {"barrier for electrons": "an error in a change of 1.63 eV, against a bar of 0.50 and 1.60 for predicting no change"}}, "known_limit": "Against 12 measured cases on GaN and SiC, ten of this method's conduction edges were within about 0.8 eV, as often high as low. MgO's was about 3 eV too low, and that of an oxide of Al and Ti 1.5 eV too high. So a change in the barrier for electrons between insulators was no better than predicting none.", "caveats": ["By our own rule, a cell is partly crystallised if its cations' strongest Bragg peak is over half a perfect crystal's. Glassy ones have 0.15 to 0.4 of it, and some lie between.", "The hybrid's gaps of these glasses can miss those of real films by about 2 eV either way. Silica's is 9.9 eV against a measured 8.9 (Afanas'ev and Stesmans, 2000), and MgO's barriers on GaN are 2.3 eV for holes and 0.1 for electrons, against a measured 1.2 and 2.8 (Supardan and colleagues, 2019)."], "quench_ps": 13.8, "partly_crystallised": false, "strongest_bragg_peak_of_the_cations": 0.16, "barriers_ev": {"electrons": -1.563, "holes": 2.007}, "r2scan_gap_at_one_k_point_ev": 1.057, "largest_force_left_ev_angstrom": 0.542, "structure_from_learned_potential": {"lattice_angstrom": [[9.228, 5.328, 0.0], [-9.228, 5.328, 0.0], [0.0, 0.0, 50.133]], "sites_fractional": [["Si", 0.004, 0.5056, 0.5481], ["Si", 0.1666, 0.8365, 0.5456], ["Si", 0.0006, 0.9972, 0.5471], ["Si", 0.1618, 0.33, 0.5497], ["Si", 0.3345, 0.6648, 0.5476], ["Si", 0.3369, 0.1677, 0.5483], ["Si", 0.4963, 0.494, 0.5461], ["Si", 0.6658, 0.8289, 0.5464], ["Si", 0.4961, 0.9959, 0.5459], ["Si", 0.6713, 0.3312, 0.5463], ["Si", 0.8328, 0.6646, 0.546], ["Si", 0.8269, 0.1618, 0.5469], ["C", 0.1701, 0.669, 0.5345], ["C", 0.3332, 0.0012, 0.5338], ["C", 0.1675, 0.1662, 0.5356], ["C", 0.3294, 0.4964, 0.535], ["C", 0.5002, 0.8302, 0.5343], ["C", 0.5024, 0.3312, 0.5341], ["C", 0.6646, 0.6635, 0.534], ["C", 0.8328, 0.9976, 0.5346], ["C", 0.6639, 0.1623, 0.5335], ["C", 0.8361, 0.5, 0.5342], ["C", 0.9987, 0.8319, 0.5334], ["C", 0.9963, 0.3321, 0.5357], ["Si", 0.1673, 0.6668, 0.4967], ["Si", 0.3333, 0.0007, 0.4964], ["Si", 0.1671, 0.167, 0.4974], ["Si", 0.3319, 0.499, 0.497], ["Si", 0.4999, 0.8324, 0.4965], ["Si", 0.5001, 0.3326, 0.4966], ["Si", 0.6662, 0.6661, 0.4964], ["Si", 0.8333, 0.9997, 0.4966], ["Si", 0.6662, 0.166, 0.4962], ["Si", 0.8341, 0.5, 0.4966], ["Si", 0.9998, 0.8333, 0.4962], ["Si", 0.9994, 0.3332, 0.4974], ["C", 0.1667, 0.5, 0.484], ["C", 0.3333, 0.8333, 0.484], ["C", 0.1667, 1.0, 0.484], ["C", 0.3333, 0.3333, 0.484], ["C", 0.5, 0.6667, 0.484], ["C", 0.5, 0.1667, 0.484], ["C", 0.6667, 0.5, 0.484], ["C", 0.8333, 0.8333, 0.484], ["C", 0.6667, 1.0, 0.484], ["C", 0.8333, 0.3333, 0.484], ["C", 0.0, 0.6667, 0.484], ["C", 0.0, 0.1667, 0.484], ["Si", 0.1667, 0.5, 0.4462], ["Si", 0.3333, 0.8333, 0.4462], ["Si", 0.1667, 1.0, 0.4462], ["Si", 0.3333, 0.3333, 0.4462], ["Si", 0.5, 0.6667, 0.4462], ["Si", 0.5, 0.1667, 0.4462], ["Si", 0.6667, 0.5, 0.4462], ["Si", 0.8333, 0.8333, 0.4462], ["Si", 0.6667, 1.0, 0.4462], ["Si", 0.8333, 0.3333, 0.4462], ["Si", 0.0, 0.6667, 0.4462], ["Si", 0.0, 0.1667, 0.4462], ["C", 0.1667, 0.6667, 0.4336], ["C", 0.3333, 0.0, 0.4336], ["C", 0.1667, 0.1667, 0.4336], ["C", 0.3333, 0.5, 0.4336], ["C", 0.5, 0.8333, 0.4336], ["C", 0.5, 0.3333, 0.4336], ["C", 0.6667, 0.6667, 0.4336], ["C", 0.8333, 0.0, 0.4336], ["C", 0.6667, 0.1667, 0.4336], ["C", 0.8333, 0.5, 0.4336], ["C", 0.0, 0.8333, 0.4336], ["C", 0.0, 0.3333, 0.4336], ["Si", 0.1667, 0.6667, 0.396], ["Si", 0.3333, 0.0, 0.396], ["Si", 0.1667, 0.1667, 0.396], ["Si", 0.3333, 0.5, 0.396], ["Si", 0.5, 0.8333, 0.396], ["Si", 0.5, 0.3333, 0.396], ["Si", 0.6667, 0.6667, 0.396], ["Si", 0.8333, 0.0, 0.396], ["Si", 0.6667, 0.1667, 0.396], ["Si", 0.8333, 0.5, 0.396], ["Si", 0.0, 0.8333, 0.396], ["Si", 0.0, 0.3333, 0.396], ["C", 1.0, 0.5, 0.3835], ["C", 0.1667, 0.8333, 0.3835], ["C", 0.0, 0.0, 0.3835], ["C", 0.1667, 0.3333, 0.3835], ["C", 0.3333, 0.6667, 0.3835], ["C", 0.3333, 0.1667, 0.3835], ["C", 0.5, 0.5, 0.3835], ["C", 0.6667, 0.8333, 0.3835], ["C", 0.5, 1.0, 0.3835], ["C", 0.6667, 0.3333, 0.3835], ["C", 0.8333, 0.6667, 0.3835], ["C", 0.8333, 0.1667, 0.3835], ["Si", 1.0, 0.5, 0.3457], ["Si", 0.1667, 0.8333, 0.3457], ["Si", 0.0, 0.0, 0.3457], ["Si", 0.1667, 0.3333, 0.3457], ["Si", 0.3333, 0.6667, 0.3457], ["Si", 0.3333, 0.1667, 0.3457], ["Si", 0.5, 0.5, 0.3457], ["Si", 0.6667, 0.8333, 0.3457], ["Si", 0.5, 1.0, 0.3457], ["Si", 0.6667, 0.3333, 0.3457], ["Si", 0.8333, 0.6667, 0.3457], ["Si", 0.8333, 0.1667, 0.3457], ["C", 0.1667, 0.6667, 0.3332], ["C", 0.3333, 0.0, 0.3332], ["C", 0.1667, 0.1667, 0.3332], ["C", 0.3333, 0.5, 0.3332], ["C", 0.5, 0.8333, 0.3332], ["C", 0.5, 0.3333, 0.3332], ["C", 0.6667, 0.6667, 0.3332], ["C", 0.8333, 0.0, 0.3332], ["C", 0.6667, 0.1667, 0.3332], ["C", 0.8333, 0.5, 0.3332], ["C", 0.0, 0.8333, 0.3332], ["C", 0.0, 0.3333, 0.3332], ["H", 0.1667, 0.6667, 0.3118], ["H", 0.3333, 0.0, 0.3118], ["H", 0.1667, 0.1667, 0.3118], ["H", 0.3333, 0.5, 0.3118], ["H", 0.5, 0.8333, 0.3118], ["H", 0.5, 0.3333, 0.3118], ["H", 0.6667, 0.6667, 0.3118], ["H", 0.8333, 0.0, 0.3118], ["H", 0.6667, 0.1667, 0.3118], ["H", 0.8333, 0.5, 0.3118], ["H", 0.0, 0.8333, 0.3118], ["H", 0.0, 0.3333, 0.3118], ["Si", 0.9999, 0.5021, 0.0088], ["Si", 0.1655, 0.8352, 0.9986], ["Si", 0.0004, 0.0024, 0.9993], ["Si", 0.1715, 0.3373, 0.0005], ["Si", 0.3317, 0.6657, 0.9991], ["Si", 0.3328, 0.1673, 0.9984], ["Si", 0.5009, 0.5004, 0.9989], ["Si", 0.6639, 0.8286, 0.9995], ["Si", 0.5065, 0.9996, 0.9985], ["Si", 0.6671, 0.3339, 0.9973], ["Si", 0.8355, 0.6704, 0.9998], ["Si", 0.833, 0.1671, 0.9992], ["C", 0.1674, 0.6696, 0.0128], ["C", 0.3358, 1.0, 0.011], ["C", 0.1671, 0.1679, 0.0126], ["C", 0.3363, 0.5026, 0.0127], ["C", 0.4989, 0.8314, 0.0125], ["C", 0.5011, 0.3334, 0.0113], ["C", 0.6677, 0.6654, 0.0126], ["C", 0.8318, 0.9997, 0.0119], ["C", 0.6685, 0.1697, 0.0118], ["C", 0.8319, 0.5009, 0.0126], ["C", 0.001, 0.8356, 0.0124], ["C", 0.0006, 0.3342, 0.0129], ["Si", 0.1682, 0.6687, 0.0509], ["Si", 0.334, 0.0004, 0.0492], ["Si", 0.1673, 0.1667, 0.0499], ["Si", 0.335, 0.5007, 0.05], ["Si", 0.5001, 0.833, 0.0498], ["Si", 0.4998, 0.3328, 0.0493], ["Si", 0.6666, 0.6667, 0.0499], ["Si", 0.8325, 0.9994, 0.0497], ["Si", 0.6661, 0.1668, 0.0495], ["Si", 0.8316, 0.4999, 0.0509], ["Si", 0.0003, 0.8345, 0.0499], ["Si", 0.9998, 0.3321, 0.0511], ["C", 0.1667, 0.5, 0.0627], ["C", 0.3333, 0.8333, 0.0627], ["C", 0.1667, 1.0, 0.0627], ["C", 0.3333, 0.3333, 0.0627], ["C", 0.5, 0.6667, 0.0627], ["C", 0.5, 0.1667, 0.0627], ["C", 0.6667, 0.5, 0.0627], ["C", 0.8333, 0.8333, 0.0627], ["C", 0.6667, 1.0, 0.0627], ["C", 0.8333, 0.3333, 0.0627], ["C", 0.0, 0.6667, 0.0627], ["C", 0.0, 0.1667, 0.0627], ["Si", 0.1667, 0.5, 0.1004], ["Si", 0.3333, 0.8333, 0.1004], ["Si", 0.1667, 1.0, 0.1004], ["Si", 0.3333, 0.3333, 0.1004], ["Si", 0.5, 0.6667, 0.1004], ["Si", 0.5, 0.1667, 0.1004], ["Si", 0.6667, 0.5, 0.1004], ["Si", 0.8333, 0.8333, 0.1004], ["Si", 0.6667, 1.0, 0.1004], ["Si", 0.8333, 0.3333, 0.1004], ["Si", 0.0, 0.6667, 0.1004], ["Si", 0.0, 0.1667, 0.1004], ["C", 0.1667, 0.6667, 0.113], ["C", 0.3333, 0.0, 0.113], ["C", 0.1667, 0.1667, 0.113], ["C", 0.3333, 0.5, 0.113], ["C", 0.5, 0.8333, 0.113], ["C", 0.5, 0.3333, 0.113], ["C", 0.6667, 0.6667, 0.113], ["C", 0.8333, 0.0, 0.113], ["C", 0.6667, 0.1667, 0.113], ["C", 0.8333, 0.5, 0.113], ["C", 0.0, 0.8333, 0.113], ["C", 0.0, 0.3333, 0.113], ["Si", 0.1667, 0.6667, 0.1507], ["Si", 0.3333, 0.0, 0.1507], ["Si", 0.1667, 0.1667, 0.1507], ["Si", 0.3333, 0.5, 0.1507], ["Si", 0.5, 0.8333, 0.1507], ["Si", 0.5, 0.3333, 0.1507], ["Si", 0.6667, 0.6667, 0.1507], ["Si", 0.8333, 0.0, 0.1507], ["Si", 0.6667, 0.1667, 0.1507], ["Si", 0.8333, 0.5, 0.1507], ["Si", 0.0, 0.8333, 0.1507], ["Si", 0.0, 0.3333, 0.1507], ["C", 1.0, 0.5, 0.1631], ["C", 0.1667, 0.8333, 0.1631], ["C", 0.0, 0.0, 0.1631], ["C", 0.1667, 0.3333, 0.1631], ["C", 0.3333, 0.6667, 0.1631], ["C", 0.3333, 0.1667, 0.1631], ["C", 0.5, 0.5, 0.1631], ["C", 0.6667, 0.8333, 0.1631], ["C", 0.5, 1.0, 0.1631], ["C", 0.6667, 0.3333, 0.1631], ["C", 0.8333, 0.6667, 0.1631], ["C", 0.8333, 0.1667, 0.1631], ["Si", 1.0, 0.5, 0.2009], ["Si", 0.1667, 0.8333, 0.2009], ["Si", 0.0, 0.0, 0.2009], ["Si", 0.1667, 0.3333, 0.2009], ["Si", 0.3333, 0.6667, 0.2009], ["Si", 0.3333, 0.1667, 0.2009], ["Si", 0.5, 0.5, 0.2009], ["Si", 0.6667, 0.8333, 0.2009], ["Si", 0.5, 1.0, 0.2009], ["Si", 0.6667, 0.3333, 0.2009], ["Si", 0.8333, 0.6667, 0.2009], ["Si", 0.8333, 0.1667, 0.2009], ["C", 0.1667, 0.6667, 0.2135], ["C", 0.3333, 0.0, 0.2135], ["C", 0.1667, 0.1667, 0.2135], ["C", 0.3333, 0.5, 0.2135], ["C", 0.5, 0.8333, 0.2135], ["C", 0.5, 0.3333, 0.2135], ["C", 0.6667, 0.6667, 0.2135], ["C", 0.8333, 0.0, 0.2135], ["C", 0.6667, 0.1667, 0.2135], ["C", 0.8333, 0.5, 0.2135], ["C", 0.0, 0.8333, 0.2135], ["C", 0.0, 0.3333, 0.2135], ["H", 0.1667, 0.6667, 0.2348], ["H", 0.3333, 0.0, 0.2348], ["H", 0.1667, 0.1667, 0.2348], ["H", 0.3333, 0.5, 0.2348], ["H", 0.5, 0.8333, 0.2348], ["H", 0.5, 0.3333, 0.2348], ["H", 0.6667, 0.6667, 0.2348], ["H", 0.8333, 0.0, 0.2348], ["H", 0.6667, 0.1667, 0.2348], ["H", 0.8333, 0.5, 0.2348], ["H", 0.0, 0.8333, 0.2348], ["H", 0.0, 0.3333, 0.2348], ["Ba", 0.0107, 0.4134, 0.9416], ["O", 0.163, 0.8482, 0.5783], ["Zn", 0.524, 0.2577, 0.8423], ["Zn", 0.5372, 0.6801, 0.8452], ["Ba", 0.2428, 0.3603, 0.821], ["O", 0.0721, 0.5241, 0.6538], ["O", 0.215, 0.4265, 0.769], ["O", 0.8299, 0.6671, 0.5785], ["O", 0.6139, 0.1757, 0.7332], ["O", 0.89, 0.0581, 0.6327], ["O", 0.4933, 0.0937, 0.6807], ["Zn", 0.4681, 0.7707, 0.7003], ["O", 0.6675, 0.9278, 0.6952], ["Zn", 0.238, 0.5622, 0.6761], ["O", 0.2393, 0.9002, 0.8368], ["O", 0.0222, 0.53, 0.5805], ["O", 0.4728, 0.9699, 0.7917], ["Zn", 0.325, 0.6517, 0.8845], ["Zn", 0.8151, 0.1274, 0.8922], ["Zn", 0.6617, 0.7548, 0.9025], ["O", 0.7626, 0.9647, 0.9137], ["Zn", 0.7783, 0.9372, 0.7272], ["O", 0.9521, 0.1268, 0.7358], ["O", 0.7089, 0.6029, 0.9121], ["Zn", 0.0893, 0.7765, 0.8889], ["O", 0.5083, 0.5769, 0.8128], ["Ba", 0.7194, 0.6526, 0.6669], ["O", 0.0049, 0.0034, 0.9668], ["O", 0.4489, 0.3379, 0.7278], ["Zn", 0.7534, 0.5937, 0.8757], ["O", 0.9527, 0.6657, 0.8638], ["O", 0.4952, 0.4867, 0.5785], ["O", 0.6636, 0.8213, 0.5806], ["O", 0.5863, 0.9565, 0.6306], ["O", 0.5294, 0.0008, 0.9664], ["O", 0.2083, 0.0968, 0.6345], ["O", 0.953, 0.7827, 0.636], ["Zn", 0.5841, 0.0485, 0.7605], ["O", 0.0583, 0.8989, 0.9128], ["Ba", 0.3549, 0.9928, 0.9334], ["Zn", 0.1695, 0.1875, 0.9497], ["O", 0.4247, 0.7744, 0.8462], ["Zn", 0.8855, 0.0963, 0.773], ["Zn", 0.0265, 0.3904, 0.7801], ["Zn", 0.8827, 0.8252, 0.7686], ["O", 0.8027, 0.1414, 0.5798], ["O", 0.603, 0.5142, 0.6262], ["O", 0.4428, 0.5991, 0.6812], ["O", 0.0404, 0.0451, 0.6847], ["Zn", 0.5586, 0.3549, 0.6], ["O", 0.6852, 0.936, 0.7632], ["Zn", 0.836, 0.9945, 0.5973], ["Zn", 0.1, 0.7358, 0.6551], ["Zn", 0.6686, 0.1222, 0.7], ["O", 0.1509, 0.329, 0.5818], ["O", 0.8372, 0.6521, 0.7905], ["O", 0.6537, 0.8164, 0.9671], ["O", 0.1553, 0.825, 0.9664], ["Zn", 0.3857, 0.4225, 0.7007], ["O", 0.4003, 0.3128, 0.6708], ["Zn", 0.3642, 0.0352, 0.8095], ["Zn", 0.0048, 0.2046, 0.6991], ["O", 0.8441, 0.7925, 0.7317], ["Zn", 0.2413, 0.1267, 0.6729], ["Ba", 0.9127, 0.4221, 0.8479], ["Ba", 0.3182, 0.3733, 0.6228], ["Ba", 0.2078, 0.1838, 0.7527], ["O", 0.2342, 0.9909, 0.7214], ["O", 0.991, 0.505, 0.7531], ["O", 0.3123, 0.6578, 0.9673], ["Zn", 0.4319, 0.1547, 0.7141], ["Zn", 0.1868, 0.6998, 0.5975], ["O", 0.7149, 0.7569, 0.8625], ["Zn", 0.021, 0.8868, 0.7083], ["Zn", 0.626, 0.1342, 0.6009], ["O", 0.5058, 0.5087, 0.9664], ["O", 0.3549, 0.178, 0.5808], ["O", 0.3409, 0.673, 0.5809], ["Zn", 0.6741, 0.556, 0.8141], ["O", 0.6762, 0.4508, 0.8448], ["O", 0.4854, 0.9835, 0.5784], ["O", 0.2575, 0.8384, 0.6269], ["Zn", 0.2253, 0.8074, 0.7105], ["Ba", 0.7412, 0.4697, 0.732], ["O", 0.8439, 0.1761, 0.967], ["O", 0.0282, 0.7244, 0.6922], ["Zn", 0.4238, 0.9378, 0.653], ["Ba", 0.9642, 0.3358, 0.614], ["Zn", 0.0973, 0.3069, 0.8844], ["O", 0.6878, 0.3237, 0.5786], ["O", 0.322, 0.7158, 0.7307], ["Zn", 0.6613, 0.6451, 0.5971], ["O", 0.8495, 0.2171, 0.679], ["O", 0.1031, 0.2158, 0.9166], ["Ba", 0.9904, 0.9043, 0.838], ["O", 0.1656, 0.3423, 0.9688], ["O", 0.3665, 0.2073, 0.8184], ["Zn", 0.4992, 0.8329, 0.6], ["O", 0.9773, 0.9922, 0.7897], ["Zn", 0.672, 0.512, 0.9464], ["O", 0.9584, 0.1043, 0.8668], ["O", 0.5704, 0.118, 0.8559], ["Zn", 0.3052, 0.0324, 0.6094], ["O", 0.7284, 0.4225, 0.6812], ["O", 0.6842, 0.3561, 0.9654], ["O", 0.3153, 0.7775, 0.6781], ["Zn", 0.5603, 0.2799, 0.6603], ["Zn", 0.0081, 0.9816, 0.6446], ["Zn", 0.9895, 0.8308, 0.9485], ["O", 0.1748, 0.4009, 0.704], ["Zn", 0.3993, 0.9402, 0.8637], ["Zn", 0.9921, 0.8172, 0.5988], ["O", 0.8406, 0.6672, 0.9674], ["Zn", 0.8982, 0.4225, 0.6733], ["Zn", 0.9882, 0.6122, 0.7837], ["O", 0.9897, 0.982, 0.5797], ["Zn", 0.2392, 0.7235, 0.8296], ["Zn", 0.9786, 0.0192, 0.9034], ["Zn", 0.7071, 0.9973, 0.9495], ["Zn", 0.1675, 0.5092, 0.7351], ["Ba", 0.4298, 0.7034, 0.7751], ["O", 0.3224, 0.1654, 0.9661], ["O", 0.1078, 0.5765, 0.8076], ["O", 0.8952, 0.2318, 0.801], ["O", 0.2816, 0.8117, 0.892], ["Ba", 0.6925, 0.0145, 0.826], ["O", 0.4615, 0.6804, 0.9111], ["O", 0.2073, 0.477, 0.864], ["O", 0.5246, 0.1941, 0.625], ["Zn", 0.7413, 0.0216, 0.658], ["O", 0.9138, 0.3262, 0.8942], ["Zn", 0.4649, 0.6502, 0.9483]]}, "structure_after_r2scan": {"lattice_angstrom": [[9.228, 5.328, 0.0], [-9.228, 5.328, 0.0], [0.0, 0.0, 50.133]], "sites_fractional": [["Si", 0.9991, 0.5016, 0.5478], ["Si", 0.1626, 0.8327, 0.5454], ["Si", 0.9982, 0.9956, 0.5471], ["Si", 0.1609, 0.3297, 0.5491], ["Si", 0.3333, 0.6645, 0.5472], ["Si", 0.3325, 0.1644, 0.5479], ["Si", 0.495, 0.4934, 0.5461], ["Si", 0.6633, 0.8311, 0.5459], ["Si", 0.4937, 0.9968, 0.5461], ["Si", 0.6666, 0.3314, 0.5455], ["Si", 0.8276, 0.662, 0.546], ["Si", 0.8259, 0.1629, 0.5469], ["C", 0.1667, 0.6662, 0.5346], ["C", 0.3296, 0.9982, 0.5339], ["C", 0.1646, 0.1647, 0.5355], ["C", 0.3285, 0.4962, 0.5349], ["C", 0.4979, 0.8317, 0.5342], ["C", 0.4981, 0.3296, 0.5339], ["C", 0.6621, 0.6642, 0.534], ["C", 0.8317, 0.9984, 0.5348], ["C", 0.6619, 0.1622, 0.5337], ["C", 0.833, 0.4993, 0.5339], ["C", 0.9954, 0.8296, 0.5337], ["C", 0.995, 0.3313, 0.5356], ["Si", 0.1667, 0.6662, 0.4967], ["Si", 0.3328, 0.0001, 0.4964], ["Si", 0.1665, 0.1666, 0.4972], ["Si", 0.3319, 0.4989, 0.4969], ["Si", 0.4995, 0.8328, 0.4964], ["Si", 0.4992, 0.3323, 0.4965], ["Si", 0.6658, 0.6662, 0.4963], ["Si", 0.8334, 1.0, 0.4966], ["Si", 0.6658, 0.1657, 0.4963], ["Si", 0.8338, 0.5001, 0.4964], ["Si", 0.9992, 0.8328, 0.4963], ["Si", 0.9991, 0.333, 0.4972], ["C", 0.1667, 0.5, 0.484], ["C", 0.3333, 0.8333, 0.484], ["C", 0.1667, 1.0, 0.484], ["C", 0.3333, 0.3333, 0.484], ["C", 0.5, 0.6667, 0.484], ["C", 0.5, 0.1667, 0.484], ["C", 0.6667, 0.5, 0.484], ["C", 0.8333, 0.8333, 0.484], ["C", 0.6667, 1.0, 0.484], ["C", 0.8333, 0.3333, 0.484], ["C", 0.0, 0.6667, 0.484], ["C", 0.0, 0.1667, 0.484], ["Si", 0.1667, 0.5, 0.4462], ["Si", 0.3333, 0.8333, 0.4462], ["Si", 0.1667, 1.0, 0.4462], ["Si", 0.3333, 0.3333, 0.4462], ["Si", 0.5, 0.6667, 0.4462], ["Si", 0.5, 0.1667, 0.4462], ["Si", 0.6667, 0.5, 0.4462], ["Si", 0.8333, 0.8333, 0.4462], ["Si", 0.6667, 1.0, 0.4462], ["Si", 0.8333, 0.3333, 0.4462], ["Si", 0.0, 0.6667, 0.4462], ["Si", 0.0, 0.1667, 0.4462], ["C", 0.1667, 0.6667, 0.4336], ["C", 0.3333, 0.0, 0.4336], ["C", 0.1667, 0.1667, 0.4336], ["C", 0.3333, 0.5, 0.4336], ["C", 0.5, 0.8333, 0.4336], ["C", 0.5, 0.3333, 0.4336], ["C", 0.6667, 0.6667, 0.4336], ["C", 0.8333, 0.0, 0.4336], ["C", 0.6667, 0.1667, 0.4336], ["C", 0.8333, 0.5, 0.4336], ["C", 0.0, 0.8333, 0.4336], ["C", 0.0, 0.3333, 0.4336], ["Si", 0.1667, 0.6667, 0.396], ["Si", 0.3333, 0.0, 0.396], ["Si", 0.1667, 0.1667, 0.396], ["Si", 0.3333, 0.5, 0.396], ["Si", 0.5, 0.8333, 0.396], ["Si", 0.5, 0.3333, 0.396], ["Si", 0.6667, 0.6667, 0.396], ["Si", 0.8333, 0.0, 0.396], ["Si", 0.6667, 0.1667, 0.396], ["Si", 0.8333, 0.5, 0.396], ["Si", 0.0, 0.8333, 0.396], ["Si", 0.0, 0.3333, 0.396], ["C", 1.0, 0.5, 0.3835], ["C", 0.1667, 0.8333, 0.3835], ["C", 0.0, 0.0, 0.3835], ["C", 0.1667, 0.3333, 0.3835], ["C", 0.3333, 0.6667, 0.3835], ["C", 0.3333, 0.1667, 0.3835], ["C", 0.5, 0.5, 0.3835], ["C", 0.6667, 0.8333, 0.3835], ["C", 0.5, 1.0, 0.3835], ["C", 0.6667, 0.3333, 0.3835], ["C", 0.8333, 0.6667, 0.3835], ["C", 0.8333, 0.1667, 0.3835], ["Si", 1.0, 0.5, 0.3457], ["Si", 0.1667, 0.8333, 0.3457], ["Si", 0.0, 0.0, 0.3457], ["Si", 0.1667, 0.3333, 0.3457], ["Si", 0.3333, 0.6667, 0.3457], ["Si", 0.3333, 0.1667, 0.3457], ["Si", 0.5, 0.5, 0.3457], ["Si", 0.6667, 0.8333, 0.3457], ["Si", 0.5, 1.0, 0.3457], ["Si", 0.6667, 0.3333, 0.3457], ["Si", 0.8333, 0.6667, 0.3457], ["Si", 0.8333, 0.1667, 0.3457], ["C", 0.1667, 0.6667, 0.3332], ["C", 0.3333, 0.0, 0.3332], ["C", 0.1667, 0.1667, 0.3332], ["C", 0.3333, 0.5, 0.3332], ["C", 0.5, 0.8333, 0.3332], ["C", 0.5, 0.3333, 0.3332], ["C", 0.6667, 0.6667, 0.3332], ["C", 0.8333, 0.0, 0.3332], ["C", 0.6667, 0.1667, 0.3332], ["C", 0.8333, 0.5, 0.3332], ["C", 0.0, 0.8333, 0.3332], ["C", 0.0, 0.3333, 0.3332], ["H", 0.1667, 0.6667, 0.3118], ["H", 0.3333, 0.0, 0.3118], ["H", 0.1667, 0.1667, 0.3118], ["H", 0.3333, 0.5, 0.3118], ["H", 0.5, 0.8333, 0.3118], ["H", 0.5, 0.3333, 0.3118], ["H", 0.6667, 0.6667, 0.3118], ["H", 0.8333, 0.0, 0.3118], ["H", 0.6667, 0.1667, 0.3118], ["H", 0.8333, 0.5, 0.3118], ["H", 0.0, 0.8333, 0.3118], ["H", 0.0, 0.3333, 0.3118], ["Si", 0.9999, 0.5024, 0.0094], ["Si", 0.1648, 0.8342, 0.9987], ["Si", 1.0, 0.0021, 0.9991], ["Si", 0.1685, 0.3375, 0.9996], ["Si", 0.3313, 0.6658, 0.9991], ["Si", 0.3324, 0.1673, 0.9984], ["Si", 0.4998, 0.4989, 0.9991], ["Si", 0.6631, 0.8272, 0.9997], ["Si", 0.5056, 0.9989, 0.9984], ["Si", 0.6674, 0.3329, 0.9979], ["Si", 0.8349, 0.6691, 0.0], ["Si", 0.8312, 0.1652, 0.9995], ["C", 0.1675, 0.6696, 0.0129], ["C", 0.3353, 0.9998, 0.0107], ["C", 0.1663, 0.1687, 0.012], ["C", 0.3345, 0.5012, 0.0122], ["C", 0.4987, 0.8312, 0.0124], ["C", 0.5008, 0.3326, 0.0113], ["C", 0.6668, 0.6642, 0.0125], ["C", 0.8315, 0.9985, 0.0118], ["C", 0.6674, 0.1682, 0.0119], ["C", 0.8315, 0.5004, 0.0128], ["C", 0.0004, 0.8354, 0.0123], ["C", 0.9991, 0.3334, 0.0127], ["Si", 0.1681, 0.6685, 0.0511], ["Si", 0.3339, 0.0003, 0.0491], ["Si", 0.1672, 0.1671, 0.0497], ["Si", 0.3345, 0.5002, 0.0498], ["Si", 0.4999, 0.8328, 0.0498], ["Si", 0.4998, 0.3325, 0.0493], ["Si", 0.6665, 0.6665, 0.05], ["Si", 0.8323, 0.9991, 0.0497], ["Si", 0.6658, 0.1664, 0.0496], ["Si", 0.8316, 0.4997, 0.0511], ["Si", 0.0001, 0.8345, 0.0499], ["Si", 0.9996, 0.3321, 0.0511], ["C", 0.1667, 0.5, 0.0627], ["C", 0.3333, 0.8333, 0.0627], ["C", 0.1667, 1.0, 0.0627], ["C", 0.3333, 0.3333, 0.0627], ["C", 0.5, 0.6667, 0.0627], ["C", 0.5, 0.1667, 0.0627], ["C", 0.6667, 0.5, 0.0627], ["C", 0.8333, 0.8333, 0.0627], ["C", 0.6667, 1.0, 0.0627], ["C", 0.8333, 0.3333, 0.0627], ["C", 0.0, 0.6667, 0.0627], ["C", 0.0, 0.1667, 0.0627], ["Si", 0.1667, 0.5, 0.1004], ["Si", 0.3333, 0.8333, 0.1004], ["Si", 0.1667, 1.0, 0.1004], ["Si", 0.3333, 0.3333, 0.1004], ["Si", 0.5, 0.6667, 0.1004], ["Si", 0.5, 0.1667, 0.1004], ["Si", 0.6667, 0.5, 0.1004], ["Si", 0.8333, 0.8333, 0.1004], ["Si", 0.6667, 1.0, 0.1004], ["Si", 0.8333, 0.3333, 0.1004], ["Si", 0.0, 0.6667, 0.1004], ["Si", 0.0, 0.1667, 0.1004], ["C", 0.1667, 0.6667, 0.113], ["C", 0.3333, 0.0, 0.113], ["C", 0.1667, 0.1667, 0.113], ["C", 0.3333, 0.5, 0.113], ["C", 0.5, 0.8333, 0.113], ["C", 0.5, 0.3333, 0.113], ["C", 0.6667, 0.6667, 0.113], ["C", 0.8333, 0.0, 0.113], ["C", 0.6667, 0.1667, 0.113], ["C", 0.8333, 0.5, 0.113], ["C", 0.0, 0.8333, 0.113], ["C", 0.0, 0.3333, 0.113], ["Si", 0.1667, 0.6667, 0.1507], ["Si", 0.3333, 0.0, 0.1507], ["Si", 0.1667, 0.1667, 0.1507], ["Si", 0.3333, 0.5, 0.1507], ["Si", 0.5, 0.8333, 0.1507], ["Si", 0.5, 0.3333, 0.1507], ["Si", 0.6667, 0.6667, 0.1507], ["Si", 0.8333, 0.0, 0.1507], ["Si", 0.6667, 0.1667, 0.1507], ["Si", 0.8333, 0.5, 0.1507], ["Si", 0.0, 0.8333, 0.1507], ["Si", 0.0, 0.3333, 0.1507], ["C", 1.0, 0.5, 0.1631], ["C", 0.1667, 0.8333, 0.1631], ["C", 0.0, 0.0, 0.1631], ["C", 0.1667, 0.3333, 0.1631], ["C", 0.3333, 0.6667, 0.1631], ["C", 0.3333, 0.1667, 0.1631], ["C", 0.5, 0.5, 0.1631], ["C", 0.6667, 0.8333, 0.1631], ["C", 0.5, 1.0, 0.1631], ["C", 0.6667, 0.3333, 0.1631], ["C", 0.8333, 0.6667, 0.1631], ["C", 0.8333, 0.1667, 0.1631], ["Si", 1.0, 0.5, 0.2009], ["Si", 0.1667, 0.8333, 0.2009], ["Si", 0.0, 0.0, 0.2009], ["Si", 0.1667, 0.3333, 0.2009], ["Si", 0.3333, 0.6667, 0.2009], ["Si", 0.3333, 0.1667, 0.2009], ["Si", 0.5, 0.5, 0.2009], ["Si", 0.6667, 0.8333, 0.2009], ["Si", 0.5, 1.0, 0.2009], ["Si", 0.6667, 0.3333, 0.2009], ["Si", 0.8333, 0.6667, 0.2009], ["Si", 0.8333, 0.1667, 0.2009], ["C", 0.1667, 0.6667, 0.2135], ["C", 0.3333, 0.0, 0.2135], ["C", 0.1667, 0.1667, 0.2135], ["C", 0.3333, 0.5, 0.2135], ["C", 0.5, 0.8333, 0.2135], ["C", 0.5, 0.3333, 0.2135], ["C", 0.6667, 0.6667, 0.2135], ["C", 0.8333, 0.0, 0.2135], ["C", 0.6667, 0.1667, 0.2135], ["C", 0.8333, 0.5, 0.2135], ["C", 0.0, 0.8333, 0.2135], ["C", 0.0, 0.3333, 0.2135], ["H", 0.1667, 0.6667, 0.2348], ["H", 0.3333, 0.0, 0.2348], ["H", 0.1667, 0.1667, 0.2348], ["H", 0.3333, 0.5, 0.2348], ["H", 0.5, 0.8333, 0.2348], ["H", 0.5, 0.3333, 0.2348], ["H", 0.6667, 0.6667, 0.2348], ["H", 0.8333, 0.0, 0.2348], ["H", 0.6667, 0.1667, 0.2348], ["H", 0.8333, 0.5, 0.2348], ["H", 0.0, 0.8333, 0.2348], ["H", 0.0, 0.3333, 0.2348], ["Ba", 0.9756, 0.4223, 0.9462], ["O", 0.1547, 0.8354, 0.5786], ["Zn", 0.5201, 0.2426, 0.8412], ["Zn", 0.5279, 0.6573, 0.8477], ["Ba", 0.2306, 0.3337, 0.8235], ["O", 0.0788, 0.5151, 0.6557], ["O", 0.2115, 0.4096, 0.7715], ["O", 0.8156, 0.6574, 0.5789], ["O", 0.6136, 0.1574, 0.7344], ["O", 0.8959, 0.0438, 0.6333], ["O", 0.4905, 0.084, 0.6818], ["Zn", 0.4725, 0.7614, 0.7032], ["O", 0.6699, 0.9187, 0.6958], ["Zn", 0.2474, 0.552, 0.6773], ["O", 0.2326, 0.8723, 0.8375], ["O", 0.0111, 0.5186, 0.5806], ["O", 0.482, 0.9599, 0.7934], ["Zn", 0.3344, 0.6518, 0.8869], ["Zn", 0.8362, 0.1239, 0.8944], ["Zn", 0.6751, 0.7486, 0.9041], ["O", 0.7692, 0.9568, 0.9147], ["Zn", 0.7795, 0.9212, 0.7273], ["O", 0.9531, 0.1096, 0.7366], ["O", 0.7128, 0.5894, 0.9123], ["Zn", 0.0882, 0.7575, 0.89], ["O", 0.4952, 0.5515, 0.8152], ["Ba", 0.7267, 0.6531, 0.6695], ["O", 0.0052, 0.0041, 0.9663], ["O", 0.4452, 0.3162, 0.7286], ["Zn", 0.7531, 0.5773, 0.876], ["O", 0.9531, 0.6427, 0.8646], ["O", 0.4986, 0.4874, 0.5784], ["O", 0.6595, 0.8317, 0.5801], ["O", 0.5874, 0.9543, 0.6318], ["O", 0.5276, 0.9994, 0.9662], ["O", 0.223, 0.0637, 0.635], ["O", 0.9612, 0.7694, 0.6363], ["Zn", 0.59, 0.0325, 0.7619], ["O", 0.0481, 0.8777, 0.9121], ["Ba", 0.3507, 0.9938, 0.9344], ["Zn", 0.1687, 0.1914, 0.9498], ["O", 0.4279, 0.7641, 0.8466], ["Zn", 0.8818, 0.079, 0.7736], ["Zn", 0.0227, 0.376, 0.7821], ["Zn", 0.8786, 0.8109, 0.7686], ["O", 0.8047, 0.146, 0.5802], ["O", 0.6177, 0.5503, 0.6269], ["O", 0.4503, 0.5904, 0.6852], ["O", 0.0569, 0.0403, 0.6849], ["Zn", 0.6435, 0.4203, 0.6048], ["O", 0.684, 0.9127, 0.7633], ["Zn", 0.8362, 0.9972, 0.5971], ["Zn", 0.107, 0.7257, 0.6548], ["Zn", 0.6699, 0.1103, 0.7008], ["O", 0.1519, 0.3276, 0.5814], ["O", 0.8302, 0.6366, 0.791], ["O", 0.6534, 0.8125, 0.9671], ["O", 0.1533, 0.8226, 0.9664], ["Zn", 0.3879, 0.4063, 0.7015], ["O", 0.4081, 0.3096, 0.67], ["Zn", 0.36, 0.0087, 0.811], ["Zn", 0.0088, 0.191, 0.7], ["O", 0.8487, 0.7788, 0.7315], ["Zn", 0.2571, 0.1193, 0.6721], ["Ba", 0.9008, 0.3932, 0.8503], ["Ba", 0.3302, 0.3313, 0.6167], ["Ba", 0.2097, 0.169, 0.7553], ["O", 0.234, 0.9694, 0.726], ["O", 0.9936, 0.4948, 0.7553], ["O", 0.312, 0.6599, 0.9672], ["Zn", 0.4275, 0.131, 0.7166], ["Zn", 0.1771, 0.6812, 0.5968], ["O", 0.714, 0.7378, 0.8621], ["Zn", 0.0318, 0.8807, 0.7092], ["Zn", 0.6286, 0.1474, 0.5999], ["O", 0.5029, 0.5035, 0.9663], ["O", 0.3399, 0.1612, 0.5804], ["O", 0.3412, 0.6743, 0.5805], ["Zn", 0.6691, 0.5446, 0.8153], ["O", 0.6735, 0.4341, 0.845], ["O", 0.4823, 0.9898, 0.5792], ["O", 0.2694, 0.8188, 0.6259], ["Zn", 0.2245, 0.7882, 0.7123], ["Ba", 0.7379, 0.4536, 0.7348], ["O", 0.8407, 0.1737, 0.967], ["O", 0.0392, 0.7213, 0.6921], ["Zn", 0.4237, 0.923, 0.6546], ["Ba", 0.974, 0.332, 0.615], ["Zn", 0.1219, 0.3289, 0.8903], ["O", 0.6816, 0.3258, 0.5776], ["O", 0.3228, 0.6999, 0.7331], ["Zn", 0.6451, 0.6619, 0.5963], ["O", 0.8524, 0.2062, 0.6802], ["O", 0.1449, 0.2014, 0.9122], ["Ba", 0.9893, 0.882, 0.8382], ["O", 0.1539, 0.3426, 0.9675], ["O", 0.3558, 0.1815, 0.8186], ["Zn", 0.4883, 0.8365, 0.6011], ["O", 0.9749, 0.9747, 0.7906], ["Zn", 0.6679, 0.5072, 0.9475], ["O", 0.9492, 0.0874, 0.8659], ["O", 0.5695, 0.1064, 0.8556], ["Zn", 0.2905, 0.9978, 0.6043], ["O", 0.7403, 0.4206, 0.6851], ["O", 0.6905, 0.3545, 0.9657], ["O", 0.3227, 0.7676, 0.6801], ["Zn", 0.5722, 0.2773, 0.6639], ["Zn", 0.0186, 0.9703, 0.6446], ["Zn", 0.9875, 0.8303, 0.9492], ["O", 0.176, 0.3874, 0.7054], ["Zn", 0.399, 0.9286, 0.8638], ["Zn", 0.9783, 0.803, 0.5987], ["O", 0.8401, 0.6628, 0.9674], ["Zn", 0.9061, 0.4159, 0.6755], ["Zn", 0.9828, 0.5963, 0.7863], ["O", 0.9866, 0.9763, 0.58], ["Zn", 0.2251, 0.6858, 0.8357], ["Zn", 0.9946, 0.0131, 0.9004], ["Zn", 0.7069, 0.9932, 0.9502], ["Zn", 0.1712, 0.4922, 0.7371], ["Ba", 0.4203, 0.6911, 0.7792], ["O", 0.3227, 0.1669, 0.9659], ["O", 0.0943, 0.553, 0.8108], ["O", 0.8875, 0.2113, 0.8015], ["O", 0.2847, 0.8053, 0.8929], ["Ba", 0.6992, 0.9951, 0.8295], ["O", 0.4721, 0.6677, 0.9114], ["O", 0.2072, 0.482, 0.8649], ["O", 0.6081, 0.2555, 0.6277], ["Zn", 0.7462, 0.0198, 0.6576], ["O", 0.9314, 0.3233, 0.8984], ["Zn", 0.4636, 0.6482, 0.9493]]}, "definitions": "The barrier for holes is the channel's valence edge less the insulator's, and that for electrons is the insulator's conduction edge less the channel's. By our own rule, the glass's valence edge passes over one filled level for every 20 anions, which in oxides usually puts it 0.2 to 0.7 eV under the highest, and with nitrogen can put it further. Its conduction edge passes over up to as many empty levels that are spread over fewer than ten atoms.", "run_times": ["r²SCAN and HSE06 on the channel's crystal (8 atoms): 8 s on 16 vCPUs (Intel Xeon).", "melt, quench and vibrations of the glass with PET-MAD, 6 runs (130 atoms): 1,523 to 2,144 s each on 4 vCPUs (AMD EPYC, Intel Xeon).", "r²SCAN relaxation of the glass in the DFT code, 6 runs (130 atoms): 283 to 1,526 s each on 16 vCPUs (Intel Xeon).", "levels of the glass in the DFT code, once with HSE06 and twice with dielectric-dependent PBE0, 6 runs (130 atoms): 725 to 3,055 s each on 16 vCPUs (Intel Xeon).", "melt and quench of the insulator on the channel with PET-MAD, 10 runs (300 atoms): 898 to 1,646 s each on 16 vCPUs (AMD EPYC, Intel Xeon).", "r²SCAN relaxation of the stack in the DFT code, 10 runs (396 atoms): 366 to 791 s each on 16 vCPUs (AMD EPYC, Intel Xeon)."]}